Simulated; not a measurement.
{"material": "monolayer GaS on Ru(0001)", "family": "contacts to monolayer semiconductors", "design": {"channel": "GaS", "contact": "Ru", "face": null}, "system": "monolayer GaS on Ru(0001)", "channel": "GaS", "contact": "Ru", "contact_structure": "hcp", "contact_face": "(0001)", "method": "One unstrained sheet on a slab of the contact, relaxed in r²SCAN+rVV10 by our DFT code, with 0.1 eV of Gaussian smearing, from a structure that the learned potential PET-MAD had chosen and relaxed. The free sheet's HSE06 band edges, with spin–orbit shifts from r²SCAN in VASP, are placed by the electrostatic potential at the sheet's innermost atoms. The values are the cells' weighted mean.", "check_against_measurements": {"summary": "Against published spectra of 18 monolayers on clean conductors (such as those of Bruix et al.), hole barriers were 0.20 eV off (root mean square, and 0.64 at worst), and the change from one channel to another 0.13 eV off, while three monolayer transistors' electron barriers (Xing et al. and Liu et al.) were 0.16 to 0.63 eV under the calculated ones. The change from one contact to another is much less sure: in those spectra it was 0.23 eV off, no better than predicting no change (0.20), and in devices, mostly of thicker flakes that were calculated as one sheet, it was 0.34 eV off against 0.42, a gain that rests on one laboratory's series, with only 5 of 14 large calculated changes measured at half their size or more. One more measured contact gave no result, as its relaxation didn't settle. A later comparison, with one spectrum each of MoSSe, WSSe, PtTe₂, phosphorene, arsenene and PbI₂ (such as that of Sakano et al.), was worse: their hole barriers were 0.38 eV off (0.73 for phosphorene), and a change of channel 0.41 eV, against 0.73 for predicting none. Beyond those, only the dichalcogenides of Mo and W, PtSe₂, InSe and GaSe were compared. The other properties, the metallic compounds and most of the other contacts weren't.", "properties": {"electron barrier": {"bar": "missed, with an error of 0.23 eV in a change of contact in spectra, against 0.20 for predicting no change, though it met the bar in devices and, over all the spectra, for a change of channel", "least_change_taken_as_resolved": "0.45 eV"}, "hole barrier": {"bar": "missed, with an error of 0.23 eV in a change of contact in spectra, against 0.20 for predicting no change, though it met the bar in devices and, over all the spectra, for a change of channel", "least_change_taken_as_resolved": "0.45 eV"}}, "failed": {"a barrier's change between two contacts, against spectra": "an error in a change of 0.23 eV, against a bar of 0.40 and 0.20 for predicting no change, though it beat that against devices"}}, "limits": "This is an ideal, clean and static contact to an undoped sheet, unlike a metal that is evaporated straight onto one. The free sheet's edges are moved rigidly, which leaves out the contact's screening of the gap and the mixing of their states. Barriers read from transistors can be far lower. Only pure Fe, Co and Ni have spin, and no charge density wave is looked for, though a contact's free top layer can relax into one. The sheet can shift one thin slab's work function by up to about 0.3 eV.", "caution": "Some of these results are doubtful; see the notes after them.", "definitions": "The electron barrier is the sheet's conduction edge less the Fermi level, and the hole barrier the Fermi level less its valence edge. The spacing is between the two facing planes of atoms. The work of separation parts the two without letting either relax.", "free_sheet": {"structure": "GaSe type", "lattice_A": [3.576, 3.576], "ionisation_energy_eV": 6.808, "electron_affinity_eV": 3.534}, "values": {"electron_barrier_eV": 0.903, "hole_barrier_eV": 2.372, "work_function_of_slab_underside_eV": 5.149, "vacuum_level_change_on_adding_sheet_eV": -0.695, "rigid_work_of_separation_J_per_m2": 1.291, "spacing_between_outer_planes_A": 2.239}, "cells": [{"contact_thickness": "5 planes", "contact_strains": [0.0025, 0.0025], "area_A2": 44.3, "weight": 0.5, "values": {"electron_barrier_eV": 0.931, "hole_barrier_eV": 2.343, "work_function_of_slab_underside_eV": 5.132, "vacuum_level_change_on_adding_sheet_eV": -0.649, "rigid_work_of_separation_J_per_m2": 1.342, "spacing_between_outer_planes_A": 2.228}, "largest_force_eV_per_A": 0.014, "structure_from_learned_potential": {"cell_A": [[7.152, 0.0, 0.0], [-3.576, 6.194, 0.0], [0.0, 0.0, 29.41]], "symbols": ["Ga", "Ga", "S", "S", "Ga", "Ga", "S", "S", "Ga", "Ga", "S", "S", "Ga", "Ga", "S", "S", "Ru", "Ru", "Ru", "Ru", "Ru", "Ru", "Ru", "Ru", "Ru", "Ru", "Ru", "Ru", "Ru", "Ru", "Ru", "Ru", "Ru", "Ru", "Ru", "Ru", "Ru", "Ru", "Ru", "Ru", "Ru", "Ru", "Ru", "Ru", "Ru", "Ru", "Ru", "Ru", "Ru", "Ru", "Ru"], "positions_A": [[5.629, 0.291, 21.376], [5.623, 0.286, 18.947], [5.605, 2.377, 22.395], [5.525, 2.309, 17.77], [3.81, 3.405, 21.299], [3.744, 3.415, 18.802], [3.868, 5.463, 22.396], [3.847, 5.554, 17.767], [9.233, 0.308, 21.3], [9.272, 0.351, 18.8], [9.202, 2.357, 22.41], [9.198, 2.355, 17.439], [7.415, 3.357, 21.299], [7.427, 3.292, 18.802], [7.41, 5.426, 22.396], [7.496, 5.387, 17.766], [0.014, -0.036, 15.445], [2.557, 0.898, 15.409], [0.526, 2.646, 15.41], [-1.531, 4.424, 15.375], [5.136, 1.794, 15.445], [3.055, 3.531, 15.41], [0.989, 5.316, 15.445], [-0.511, 1.475, 13.368], [2.043, 2.36, 13.368], [0.0, 4.129, 13.368], [-2.043, 5.899, 13.368], [4.598, 3.244, 13.368], [2.554, 5.014, 13.368], [4.087, 0.59, 13.368], [0.0, 0.0, 11.208], [2.554, 0.885, 11.208], [0.511, 2.654, 11.208], [-1.532, 4.424, 11.208], [5.108, 1.77, 11.208], [3.065, 3.539, 11.208], [1.022, 5.309, 11.208], [-0.511, 1.475, 9.056], [2.043, 2.36, 9.056], [0.0, 4.129, 9.056], [-2.043, 5.899, 9.056], [4.598, 3.244, 9.056], [2.554, 5.014, 9.056], [4.087, 0.59, 9.056], [0.0, 0.0, 7.0], [2.554, 0.885, 7.0], [0.511, 2.654, 7.0], [-1.532, 4.424, 7.0], [5.108, 1.77, 7.0], [3.065, 3.539, 7.0], [1.022, 5.309, 7.0]]}, "structure_after_dft": {"cell_A": [[7.152, 0.0, 0.0], [-3.576, 6.194, 0.0], [0.0, 0.0, 29.41]], "symbols": ["Ga", "Ga", "S", "S", "Ga", "Ga", "S", "S", "Ga", "Ga", "S", "S", "Ga", "Ga", "S", "S", "Ru", "Ru", "Ru", "Ru", "Ru", "Ru", "Ru", "Ru", "Ru", "Ru", "Ru", "Ru", "Ru", "Ru", "Ru", "Ru", "Ru", "Ru", "Ru", "Ru", "Ru", "Ru", "Ru", "Ru", "Ru", "Ru", "Ru", "Ru", "Ru", "Ru", "Ru", "Ru", "Ru", "Ru", "Ru"], "positions_A": [[5.626, 0.294, 21.356], [5.625, 0.295, 18.945], [5.603, 2.378, 22.361], [5.515, 2.306, 17.737], [3.833, 3.422, 21.243], [3.735, 3.43, 18.776], [3.866, 5.466, 22.361], [3.844, 5.577, 17.737], [9.23, 0.284, 21.242], [9.285, 0.363, 18.775], [9.202, 2.359, 22.304], [9.198, 2.36, 17.345], [7.39, 3.371, 21.242], [7.428, 3.285, 18.775], [7.408, 5.426, 22.36], [7.514, 5.39, 17.738], [0.022, -0.037, 15.433], [2.557, 0.903, 15.407], [0.525, 2.643, 15.407], [-1.532, 4.424, 15.36], [5.13, 1.806, 15.433], [3.048, 3.533, 15.407], [0.979, 5.309, 15.433], [-0.511, 1.475, 13.357], [2.043, 2.36, 13.357], [0.0, 4.129, 13.357], [-2.043, 5.899, 13.357], [4.598, 3.244, 13.357], [2.554, 5.014, 13.357], [4.087, 0.59, 13.357], [0.0, 0.0, 11.216], [2.554, 0.885, 11.216], [0.511, 2.654, 11.216], [-1.532, 4.424, 11.216], [5.108, 1.77, 11.216], [3.065, 3.539, 11.216], [1.022, 5.309, 11.216], [-0.511, 1.475, 9.083], [2.043, 2.36, 9.083], [0.0, 4.129, 9.083], [-2.043, 5.899, 9.083], [4.598, 3.244, 9.083], [2.554, 5.014, 9.083], [4.087, 0.59, 9.083], [0.0, 0.0, 7.042], [2.554, 0.885, 7.042], [0.511, 2.654, 7.042], [-1.532, 4.424, 7.042], [5.108, 1.77, 7.042], [3.065, 3.539, 7.042], [1.022, 5.309, 7.042]]}}, {"contact_thickness": "6 planes", "contact_strains": [0.0025, 0.0025], "area_A2": 44.3, "weight": 0.5, "values": {"electron_barrier_eV": 0.874, "hole_barrier_eV": 2.4, "work_function_of_slab_underside_eV": 5.167, "vacuum_level_change_on_adding_sheet_eV": -0.74, "rigid_work_of_separation_J_per_m2": 1.24, "spacing_between_outer_planes_A": 2.251}, "largest_force_eV_per_A": 0.013, "structure_from_learned_potential": {"cell_A": [[7.152, 0.0, 0.0], [-3.576, 6.194, 0.0], [0.0, 0.0, 31.549]], "symbols": ["Ga", "Ga", "S", "S", "Ga", "Ga", "S", "S", "Ga", "Ga", "S", "S", "Ga", "Ga", "S", "S", "Ru", "Ru", "Ru", "Ru", "Ru", "Ru", "Ru", "Ru", "Ru", "Ru", "Ru", "Ru", "Ru", "Ru", "Ru", "Ru", "Ru", "Ru", "Ru", "Ru", "Ru", "Ru", "Ru", "Ru", "Ru", "Ru", "Ru", "Ru", "Ru", "Ru", "Ru", "Ru", "Ru", "Ru", "Ru", "Ru", "Ru", "Ru", "Ru", "Ru", "Ru", "Ru"], "positions_A": [[4.625, 1.186, 23.439], [4.672, 1.235, 20.94], [4.596, 3.235, 24.549], [4.598, 3.239, 19.578], [2.81, 4.234, 23.434], [2.826, 4.176, 20.937], [2.804, 6.303, 24.532], [2.896, 6.271, 19.903], [8.176, 1.168, 23.514], [8.178, 1.165, 21.084], [8.151, 3.255, 24.529], [8.078, 3.188, 19.908], [6.355, 4.284, 23.438], [6.299, 4.297, 20.94], [6.413, 6.34, 24.538], [6.402, 6.436, 19.902], [-0.032, 0.007, 17.581], [2.568, 0.849, 17.581], [0.538, 2.678, 17.582], [-1.543, 4.415, 17.546], [5.111, 1.784, 17.544], [3.081, 3.53, 17.546], [1.023, 5.308, 17.511], [-0.511, 1.475, 15.505], [2.043, 2.36, 15.505], [0.0, 4.129, 15.505], [-2.043, 5.899, 15.505], [4.598, 3.244, 15.505], [2.554, 5.014, 15.505], [4.087, 0.59, 15.505], [0.0, 0.0, 13.337], [2.554, 0.885, 13.337], [0.511, 2.654, 13.337], [-1.532, 4.424, 13.337], [5.108, 1.77, 13.337], [3.065, 3.539, 13.337], [1.022, 5.309, 13.337], [-0.511, 1.475, 11.217], [2.043, 2.36, 11.217], [0.0, 4.129, 11.217], [-2.043, 5.899, 11.217], [4.598, 3.244, 11.217], [2.554, 5.014, 11.217], [4.087, 0.59, 11.217], [0.0, 0.0, 9.054], [2.554, 0.885, 9.054], [0.511, 2.654, 9.054], [-1.532, 4.424, 9.054], [5.108, 1.77, 9.054], [3.065, 3.539, 9.054], [1.022, 5.309, 9.054], [-0.511, 1.475, 7.0], [2.043, 2.36, 7.0], [0.0, 4.129, 7.0], [-2.043, 5.899, 7.0], [4.598, 3.244, 7.0], [2.554, 5.014, 7.0], [4.087, 0.59, 7.0]]}, "structure_after_dft": {"cell_A": [[7.152, 0.0, 0.0], [-3.576, 6.194, 0.0], [0.0, 0.0, 31.549]], "symbols": ["Ga", "Ga", "S", "S", "Ga", "Ga", "S", "S", "Ga", "Ga", "S", "S", "Ga", "Ga", "S", "S", "Ru", "Ru", "Ru", "Ru", "Ru", "Ru", "Ru", "Ru", "Ru", "Ru", "Ru", "Ru", "Ru", "Ru", "Ru", "Ru", "Ru", "Ru", "Ru", "Ru", "Ru", "Ru", "Ru", "Ru", "Ru", "Ru", "Ru", "Ru", "Ru", "Ru", "Ru", "Ru", "Ru", "Ru", "Ru", "Ru", "Ru", "Ru", "Ru", "Ru", "Ru", "Ru"], "positions_A": [[4.626, 1.166, 23.392], [4.671, 1.24, 20.931], [4.601, 3.24, 24.458], [4.602, 3.244, 19.529], [2.794, 4.254, 23.392], [2.833, 4.185, 20.93], [2.81, 6.311, 24.502], [2.899, 6.282, 19.87], [8.177, 1.176, 23.486], [8.178, 1.178, 21.07], [8.157, 3.256, 24.502], [8.085, 3.198, 19.869], [6.383, 4.298, 23.393], [6.302, 4.303, 20.931], [6.412, 6.346, 24.503], [6.398, 6.442, 19.869], [-0.038, -0.002, 17.556], [2.575, 0.853, 17.556], [0.528, 2.688, 17.556], [-1.553, 4.419, 17.524], [5.113, 1.79, 17.524], [3.08, 3.525, 17.524], [1.022, 5.309, 17.494], [-0.511, 1.475, 15.489], [2.043, 2.36, 15.489], [0.0, 4.129, 15.489], [-2.043, 5.899, 15.489], [4.598, 3.244, 15.489], [2.554, 5.014, 15.489], [4.087, 0.59, 15.489], [0.0, 0.0, 13.356], [2.554, 0.885, 13.356], [0.511, 2.654, 13.356], [-1.532, 4.424, 13.356], [5.108, 1.77, 13.356], [3.065, 3.539, 13.356], [1.022, 5.309, 13.356], [-0.511, 1.475, 11.207], [2.043, 2.36, 11.207], [0.0, 4.129, 11.207], [-2.043, 5.899, 11.207], [4.598, 3.244, 11.207], [2.554, 5.014, 11.207], [4.087, 0.59, 11.207], [0.0, 0.0, 9.083], [2.554, 0.885, 9.083], [0.511, 2.654, 9.083], [-1.532, 4.424, 9.083], [5.108, 1.77, 9.083], [3.065, 3.539, 9.083], [1.022, 5.309, 9.083], [-0.511, 1.475, 7.042], [2.043, 2.36, 7.042], [0.0, 4.129, 7.042], [-2.043, 5.899, 7.042], [4.598, 3.244, 7.042], [2.554, 5.014, 7.042], [4.087, 0.59, 7.042]]}}], "notes_on_the_results": {"notes": ["the sheet is chemically bound, by over 1 J/m², so mixed states may lie in its gap, and the barriers only say where the free sheet's edges would lie"]}, "run_times": ["starting structure from the learned potential PET-MAD, 2 runs (51 to 58 atoms): 35 s each on 16 vCPUs (AMD EPYC).", "r²SCAN+rVV10 relaxation in our DFT code, 2 runs (51 to 58 atoms): 146 to 250 s each on 16 vCPUs (AMD EPYC, Intel Xeon).", "r²SCAN+rVV10 single point in our DFT code, 2 runs (51 to 58 atoms): 178 to 204 s each on 16 vCPUs (AMD EPYC, Intel Xeon).", "r²SCAN+rVV10 single points on the whole and its two parts in our DFT code, 2 runs (51 to 58 atoms): 74 to 87 s each on 16 vCPUs (AMD EPYC)."]}